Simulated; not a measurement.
{"formula": "YMg4Cu2", "space_group": "P4_2/mnm", "property": "electric field gradients and quadrupole couplings", "method": {"name": "r²SCAN", "program": "dft", "known_error": "In our tests on 74 crystals, 83 quadrupole couplings of various elements lay typically 10% from the measured ones, and within 25% four times in five, though small ones can be far off."}, "notes": ["The gradients are for atoms at rest. Vzz is the tensor's principal value of largest size. A coupling is the size of eQVzz/h, for the isotope's tabulated quadrupole moment Q (Stone, IAEA, INDC(NDS)-0833, 2021)."], "caution": "Some of these results are doubtful; see the notes after them.", "values": {"sites": {"Y": {"Vzz_1e21_V_per_m2": 5.79, "asymmetry": 0.32}, "Mg": {"Vzz_1e21_V_per_m2": -0.86, "asymmetry": 0.16, "isotope": "25Mg", "quadrupole_coupling_size_MHz": 4.14, "highest_NQR_line_MHz": 1.24}, "Cu": {"Vzz_1e21_V_per_m2": 1.96, "asymmetry": 0.43, "Vzz_axis": "along c", "isotope": "63Cu", "quadrupole_coupling_size_MHz": 10.4, "highest_NQR_line_MHz": 5.36}}}, "structure": {"cell": {"a": 8.944, "c": 3.538}, "sites": [["Y", "2a", 0, 0, 0], ["Mg", "8i", 0.179, 0.5859, 0], ["Cu", "4f", 0.3142, 0.3142, 0]], "relaxed_in": "r²SCAN", "starting_structure": "a calculated one from the Alexandria database"}, "ground_state": {"method": "r²SCAN", "program": "dft", "energy_above_hull_meV_per_atom": 41, "magnetic_order": "none"}, "notes_on_the_results": {"notes": ["By Löwdin's projections, Cu's d orbitals hold 9.82 electrons, and dxy + dx²−y² − (dxz + dyz)/2 − dz² is −0.01, with z along the axis of Vzz. These counts move charge from anions to cations, so they compare only between sites with like neighbours, and to about 0.03 electron. A positive imbalance makes Vzz more positive, but uneven p orbitals, which aren't counted, often outweigh it.", "At Y and Mg, a coarser mesh of k-points may change the gradient by up to a quarter, or by 0.04 × 10²¹ V/m² where it is small."]}, "run_times": {"this_property": ["r²SCAN single point with electric field gradients (14 atoms, 648 k-points): 24 s on 16 vCPUs (Intel Xeon).", "r²SCAN single point with electric field gradients (14 atoms, 350 k-points): 40 s on 4 vCPUs (Intel Xeon).", "r²SCAN single point (14 atoms, 350 k-points): 64 s on 4 vCPUs (Intel Xeon).", "Together these used 13 vCPU-minutes."]}}